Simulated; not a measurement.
{"formula": "Mg14SiBi", "space_group": "Amm2", "property": "electric field gradients and quadrupole couplings", "method": {"name": "r²SCAN", "program": "dft", "known_error": "In our tests on 74 crystals, 83 quadrupole couplings of various elements lay typically 10% from the measured ones, and within 25% four times in five, though small ones can be far off."}, "notes": ["Spin–orbit coupling is left out, which can move the gradients at and beside Bi. In our tests it moved some heavy elements' by next to nothing, and Bi's in Bi₂Se₃ by over half."], "caution": "Some of these results are doubtful; see the notes after them.", "structure": {"cell": {"a": 10.201, "b": 6.495, "c": 10.837}, "sites": [["Mg", "2a", 0, 0, 0.0012], ["Mg", "2a", 0, 0, 0.5], ["Mg", "4c", 0.2442, 0, 0.6746], ["Mg", "4c", 0.2555, 0, 0.1719], ["Mg", "4d", 0, 0.247, 0.2523], ["Mg", "4e", 0.5, 0.2477, 0.7524], ["Mg", "8f", 0.2552, 0.2412, 0.9233], ["Si", "2b", 0.5, 0, 0.0133], ["Bi", "2b", 0.5, 0, 0.5059]], "relaxed_in": "r²SCAN", "starting_structure": "a calculated one from the Alexandria database"}, "values": {"sites": null}, "ground_state": {"method": "r²SCAN", "program": "dft", "energy_above_hull_meV_per_atom": 123, "magnetic_order": "none"}, "notes_on_the_results": {"notes": ["The gradients are for atoms at rest. Vzz is the tensor's principal value of largest size, in 10²¹ V/m², and η its asymmetry. C_Q is the size of eQVzz/h, for ²⁰⁹Bi, which has spin 9/2 and Q = −422 mb (arXiv:2503.19488). A site's number counts its element's sites in the structure's order. None is given as a value, since a gradient at Bi didn't settle.", "The gradient at Bi didn't settle, since its Vzz of about +20.50 changes by 6.96 on a coarser mesh of k-points.", "Vzz at other sites: Mg1 +0.25, Mg2 +0.24, Mg3 +0.52, Mg4 +0.23, Mg5 +0.28, Mg6 −0.86, Mg7 −0.53, Si +2.09. Vzz at Si is unsure, since it changes much with the k-points.", "At another element's site that isn't called unsure, a coarser mesh of k-points may change the gradient by up to a quarter, or by 0.04 × 10²¹ V/m² where it is small.", "The remaining notes are on the crystal's structure and ground state.", "Another structure of this formula, one from the Materials Project in space group P-6m2, lies 23 meV per atom below the crystal."]}, "run_times": {"this_property": ["r²SCAN single point with electric field gradients, 2 runs (16 atoms, 800 eV cutoff): 55 s (256 k-points) and 96 s (600 k-points) on 16 vCPUs (Intel Xeon)."]}}